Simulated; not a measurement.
{"material": "amorphous Ga₆₁Sn₂₉Hf₁₀ oxide", "family": "amorphous oxide semiconductors", "design": {"base": "Ga", "second": "Hf", "second_percent": 10, "third": "Sn", "third_percent": 29, "fourth": null, "fourth_percent": 0}, "nominal_atomic_percent": {"Ga": 22.63, "Hf": 3.71, "O": 62.89, "Sn": 10.76}, "method": "One cell of this glass, which learned potentials quenched from the melt and DFT then relaxed. One cell's values scatter about the glass's. Springs kept the hot anions from pairing. So fast a quench leaves more disorder than a real glass has, and the composition may really crystallise or unmix. VASP then calculated the cells in r²SCAN+rVV10 at one k-point, without spin. A learned potential proposes how the ions follow a strain or a field, and directions in which it slides are pinned. That can leave one cell's modulus a fifth too high. The moduli are Voigt's averages, an upper bound. Neighbours are counted within 1.32 times the cation's usual distance to its three nearest anions, and their means are over the cations. The mean bond length averages each kind of bond's median. The formation energy is from the elements' crystals and molecules, with no correction. The electrons' responses are plain r²SCAN's. The spectrum is of independent electrons on a finer mesh, with the empty bands raised by HSE06's shift. Tauc's line is fitted where α is 30,000 to 200,000 per cm, and no gap is given where it ends well below the cells' lowest transitions. The index is at 633 nm, from ε∞ in a finite field, with that spectrum's dispersion.", "check_against_measurements": {"summary": "Against measurements on dense films and bulk glasses of oxides and oxynitrides, this method's mean error, and its root-mean-square error in a change, were: density 1% low and 5% (45 cases); Young's modulus 18% low and 21% (29 cases); index 1% high and 3% (34 cases); dielectric constant κ 3% low and 37% (76 cases); Tauc gap 13% low and 23% (31 cases, and 1 with no value). Over amorphous materials of all sorts, they were 1% high and 2% for 50 bond lengths, and 1% high and 13% for 53 coordination numbers. No formation energy or thermal conductivity was compared.", "properties": {"density": {"bar": "met", "least_change_taken_as_resolved": "12%"}, "Young's modulus": {"bar": "missed, with an error in a change of 21% (23% among films), against a bar of 11% and 64% for predicting no change", "least_change_taken_as_resolved": "26%"}, "refractive index": {"bar": "missed, with an error in a change of 4.1% among films, against a bar of 3.5% and 19% for predicting no change", "least_change_taken_as_resolved": "7%"}, "dielectric constant κ": {"bar": "missed, with an error in a change of 37% (45% among films), against a bar of 15% and 90% for predicting no change", "least_change_taken_as_resolved": "57%"}, "mean bond length": {"bar": "missed, with an error in a change of 2.7% among films, against a bar of 2% and 22% for predicting no change", "least_change_taken_as_resolved": "4%"}, "mean coordination number": {"bar": "missed, with an error in a change of 13% (15% among films), against a bar of 10% and 69% for predicting no change", "least_change_taken_as_resolved": "17%"}}}, "atoms_in_the_cell": {"Ga": 22, "Hf": 4, "O": 61, "Sn": 10}, "density_g_per_cm3": 6.148, "youngs_modulus_gpa": 141.318, "mean_coordination": 5.194, "mean_bond_length_angstrom": 1.975, "formation_energy_ev_per_atom": -2.123, "bulk_modulus_gpa": 112.245, "shear_modulus_gpa": 54.767, "failures": [], "structure_from_the_learned_potential": {"cubic_cell_side_angstrom": 10.636, "positions_angstrom": {"Ga": [[0.441, 6.494, 8.644], [1.243, 0.976, 7.749], [3.494, 8.252, 6.16], [5.011, 4.105, 6.111], [5.812, 7.323, 1.204], [6.639, 9.276, 6.302], [5.205, 1.9, 9.937], [9.261, 5.284, 5.458], [0.847, 5.005, 3.469], [3.493, 6.418, 9.096], [4.813, 4.405, 0.785], [2.037, 0.194, 4.612], [4.005, 1.503, 2.382], [5.123, 9.501, 3.875], [2.341, 3.122, 4.946], [7.593, 2.914, 0.656], [9.591, 10.577, 5.51], [8.879, 0.241, 8.348], [7.067, 0.536, 2.002], [1.384, 1.255, 0.491], [0.234, 3.748, 0.489], [7.674, 2.126, 6.418]], "Hf": [[2.337, 3.805, 8.591], [5.471, 8.924, 9.188], [9.796, 2.253, 3.468], [1.974, 9.146, 9.309]], "O": [[9.198, 3.24, 10.46], [2.91, 0.522, 1.223], [8.368, 5.408, 8.882], [3.901, 2.354, 8.628], [8.566, 3.895, 6.531], [3.244, 3.726, 6.405], [2.384, 1.341, 6.123], [9.651, 8.756, 5.101], [6.19, 3.638, 9.888], [5.474, 0.284, 8.733], [5.327, 4.85, 4.416], [10.352, 0.124, 7.185], [1.971, 7.063, 10.068], [2.504, 6.739, 5.468], [0.321, 4.772, 9.38], [6.537, 8.184, 7.709], [2.642, 4.629, 3.614], [1.718, 2.916, 10.389], [1.243, 9.134, 0.761], [5.343, 6.692, 9.909], [8.09, 9.664, 2.17], [4.415, 2.627, 0.988], [3.644, 4.759, 9.982], [0.531, 3.466, 4.504], [4.676, 5.935, 1.908], [3.782, 9.009, 10.394], [2.206, 5.678, 7.959], [8.876, 10.28, 9.99], [7.249, 6.876, 2.323], [6.932, 9.191, 4.495], [2.903, 1.848, 3.762], [5.53, 0.597, 3.019], [1.896, 9.232, 5.682], [4.851, 10.02, 5.998], [0.454, 5.179, 1.661], [5.797, 2.372, 6.358], [0.671, 2.774, 7.806], [0.93, 0.329, 9.598], [3.77, 8.056, 8.046], [3.256, 9.908, 3.556], [10.241, 6.151, 6.876], [4.973, 8.674, 2.14], [4.686, 7.786, 4.729], [6.651, 1.286, 0.335], [0.244, 0.581, 4.226], [5.257, 5.384, 7.364], [2.799, 10.51, 8.055], [10.023, 7.349, 10.202], [0.308, 2.191, 1.755], [8.602, 1.455, 4.958], [0.852, 8.175, 7.892], [10.56, 6.296, 4.339], [8.326, 2.019, 8.193], [8.213, 1.97, 2.236], [9.777, 7.858, 2.106], [6.638, 4.219, 1.636], [7.879, 6.415, 4.794], [2.321, 7.345, 2.476], [8.795, 4.145, 3.793], [6.828, 8.476, 0.034], [7.848, 10.561, 6.794]], "Sn": [[3.05, 9.164, 1.691], [8.792, 8.705, 0.459], [6.476, 5.368, 8.837], [4.262, 0.99, 7.151], [3.696, 6.311, 3.754], [9.446, 3.723, 8.425], [8.398, 8.072, 3.613], [0.77, 7.133, 1.099], [7.066, 5.122, 3.367], [0.654, 7.594, 5.839]]}}, "structure_relaxed_by_dft": {"cubic_cell_side_angstrom": 10.601, "positions_angstrom": {"Ga": [[0.42, 6.48, 8.617], [1.24, 0.971, 7.714], [3.493, 8.239, 6.133], [4.977, 4.089, 6.1], [5.806, 7.306, 1.197], [6.639, 9.175, 6.292], [5.168, 1.903, 9.903], [9.216, 5.264, 5.442], [0.827, 4.986, 3.462], [3.488, 6.393, 9.037], [4.798, 4.416, 0.769], [2.014, 0.198, 4.579], [4.002, 1.514, 2.377], [5.122, 9.482, 3.877], [2.312, 3.109, 4.94], [7.557, 2.904, 0.625], [9.523, 10.536, 5.496], [8.851, 0.235, 8.337], [7.045, 0.536, 2.004], [1.384, 1.232, 0.497], [0.246, 3.725, 0.486], [7.627, 2.118, 6.4]], "Hf": [[2.322, 3.799, 8.547], [5.465, 8.894, 9.161], [9.752, 2.244, 3.458], [1.967, 9.115, 9.275]], "O": [[9.176, 3.205, 10.415], [2.938, 0.516, 1.199], [8.377, 5.406, 8.87], [3.879, 2.343, 8.588], [8.488, 3.893, 6.524], [3.204, 3.737, 6.403], [2.381, 1.341, 6.101], [9.622, 8.713, 5.094], [6.183, 3.64, 9.821], [5.473, 0.271, 8.684], [5.302, 4.819, 4.404], [10.313, 0.126, 7.157], [1.982, 7.057, 10.043], [2.496, 6.713, 5.45], [0.329, 4.75, 9.356], [6.543, 8.082, 7.709], [2.626, 4.604, 3.604], [1.726, 2.885, 10.338], [1.241, 9.12, 0.767], [5.344, 6.665, 9.897], [8.086, 9.638, 2.178], [4.39, 2.641, 0.984], [3.615, 4.747, 9.941], [0.498, 3.461, 4.522], [4.664, 5.93, 1.918], [3.791, 8.982, 10.358], [2.164, 5.679, 7.916], [8.879, 10.287, 10.003], [7.25, 6.842, 2.302], [6.933, 9.153, 4.483], [2.86, 1.844, 3.734], [5.522, 0.624, 3.048], [1.889, 9.205, 5.65], [4.844, 9.953, 5.977], [0.449, 5.167, 1.651], [5.746, 2.347, 6.323], [0.653, 2.774, 7.761], [0.931, 0.32, 9.554], [3.769, 8.033, 8.023], [3.249, 9.872, 3.542], [10.191, 6.126, 6.855], [4.994, 8.678, 2.126], [4.693, 7.743, 4.708], [6.606, 1.264, 0.329], [0.216, 0.573, 4.202], [5.209, 5.373, 7.361], [2.799, 10.457, 8.016], [9.991, 7.33, 10.165], [0.323, 2.184, 1.766], [8.537, 1.452, 4.932], [0.836, 8.168, 7.86], [10.511, 6.297, 4.32], [8.281, 2.008, 8.173], [8.184, 1.979, 2.218], [9.771, 7.832, 2.108], [6.613, 4.213, 1.619], [7.827, 6.396, 4.79], [2.33, 7.325, 2.466], [8.763, 4.139, 3.782], [6.83, 8.466, 0.027], [7.817, 10.493, 6.789]], "Sn": [[3.065, 9.134, 1.68], [8.786, 8.694, 0.473], [6.487, 5.392, 8.785], [4.255, 0.971, 7.121], [3.681, 6.282, 3.747], [9.416, 3.702, 8.397], [8.389, 8.029, 3.604], [0.78, 7.11, 1.099], [7.031, 5.101, 3.353], [0.653, 7.569, 5.826]]}}, "run_times": ["melt and quench on the learned potential PET-MAD-S 1.6, 6 runs (97 to 102 atoms): 4,056 to 4,746 s each on 4 vCPUs (Intel Xeon).", "r²SCAN+rVV10 relaxation in VASP, 6 runs (97 to 102 atoms): 552 to 3,690 s each on 16 vCPUs (AMD EPYC, Intel Xeon).", "r²SCAN response to a field in VASP, 4 runs (97 to 102 atoms): 1,282 to 2,392 s each on 16 vCPUs (AMD EPYC, Intel Xeon).", "r²SCAN+rVV10 force constants in VASP, 4 runs (97 to 102 atoms): 1,988 to 2,602 s each on 16 vCPUs (AMD EPYC, Intel Xeon).", "r²SCAN+rVV10 elastic constants in VASP, 6 runs (97 to 102 atoms): 2,192 to 3,666 s each on 16 vCPUs (AMD EPYC, Intel Xeon).", "HSE06 levels in VASP, 4 runs (97 to 102 atoms): 239 to 456 s each on 16 vCPUs (AMD EPYC, Intel Xeon).", "r²SCAN optical spectrum in VASP, 4 runs (97 to 102 atoms): 1,163 to 1,907 s each on 16 vCPUs (AMD EPYC, Intel Xeon)."]}